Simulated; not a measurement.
{"property": "core-level binding energies and their shifts (XPS)", "surface": "bare amorphous InGaZnO₄", "species": "Ti(NMe2)4 (tetrakis(dimethylamido)titanium), adsorbed whole. Its Ti is bonded to 1 O of the surface; 1 of its N is bonded to 1 Ga of the surface; 1 of its N is bonded to 1 Zn of the surface.", "structure_from": "r²SCAN+rVV10 in our DFT code relaxed it, after a search with a learned potential. It's the lowest structure found in which the adsorbate stays whole, but the search also met a lower product of a reaction. In that functional it lies at -3.50 eV from the clean slab and the free adsorbate.", "series": ["Core levels after adsorption of the compounds M(NMe2)4 on bare amorphous InGaZnO₄, changing the central atom M"], "slab": "The slab was cut from a glass that the learned potential PET-MAD-S 1.6 quenched from the melt, and that r²SCAN+rVV10 relaxed to zero stress. Its lower part is held, and carries three split water molecules. That potential placed the water, and annealed the slab, and r²SCAN+rVV10 then chose among several forms. Here its cell has 51 O, 12 Zn, 12 In, 12 Ga, 30 H, Ti, 8 C and 4 N in all, on 1.16 nm², which makes 0.86 of the added species per nm². This is one patch of 1.2 nm² of one glass, whose sites differ from each other and from other patches'.", "definition": "A binding energy is the energy that takes one electron out of that atom's core shell, with the other electrons relaxed and the nuclei held, as in the main line of an X-ray photoelectron spectrum (XPS). It counts from the clean face's vacuum level, with the substrate's own lines held where they are on the clean face, as spectra are aligned in practice. A measured spectrum counts from the sample's Fermi level, and so lies several eV lower, so it's the distances between the lines here, the substrate's included, that compare with one. A shift is this line less the other, so that a positive one is a higher binding energy. Its initial-state part is the change in the depth of the shell's Kohn–Sham level without a hole, and its final-state part is the rest, which is negative where the hole is better screened. Satellites, multiplets and vibrations are left out.", "method": "Plane-wave PAW DFT in VASP 6.6.1, in r²SCAN, HSE06 and PBEsol, all on that one structure, with a cutoff of 450 eV, real-space projectors, Gaussian smearing of 0.05 eV, the Γ point, and the Coulomb kernel cut off across the vacuum. The PAW files are O, Zn, In_d, Ga_d, H, Ti_sv, C and N_GW. Each energy is the difference of two self-consistent total energies, with and without the hole (ΔSCF). The hole is spherical and has no spin, and the rest of the core is frozen. The runs have no spin. The electron leaves the slab. Our own classical correction turns the thin slab, with a hole in every cell, into a thick solid with one hole. It treats the hole as a charge in a layered dielectric (after Komsa and Pasquarello, Phys. Rev. Lett. 110, 095505, 2013), whose permittivity is the slab's own answer to a field in r²SCAN. With a hole the bands' fillings are held, with few or no empty bands, so VASP's warnings of too few bands and of their order are expected. The energy is minimised until a step gains under 3 meV, or for at most 16 steps (twice, if those still gain over 30), in PBEsol from the ground state's orbitals, and then in each other functional from the last one's. That aims at the state which grows out of the ground state, though where the hole pulls an empty level down, electrons can drift into it. Charges are Bader's, from critic2, and count the hole's own. They're only a rough guide to a shift, since a hole makes its atom's basin swell, and the border between two atoms of one element moves easily. So a species' gain of Bader electrons overstates what the hole draws from the slab, most of all where its atom is bonded to the surface. A bond here is a distance within about 0.4 Å of the sum of two covalent radii.", "scale": "The calculation gives only differences, so each functional is made to match one measured line of each element, which no shift depends on: Ti 2p3/2 at 453.8 eV from the Fermi level in titanium (as given by the X-Ray Data Booklet), with HSE06 made to match r²SCAN on TiCl4 gas instead; N 1s at 405.52 eV in NH3 gas (as given by Jana and Herbert, 2023); C 1s at 290.84 eV in CH4 gas (as given by Wang and Chong, 2025); Zn 2p3/2 at 1021.8 eV from the Fermi level in zinc (as given by the X-Ray Data Booklet), with HSE06 made to match r²SCAN on ZnMe2 gas instead; O 1s at 539.9 eV in H2O gas (as given by Ozaki et al., 2016); Ga 2p3/2 at 1116.4 eV from the Fermi level in gallium (as given by the X-Ray Data Booklet), with HSE06 made to match r²SCAN on GaMe3 gas instead; In 3d5/2 at 443.9 eV from the Fermi level in indium (as given by the X-Ray Data Booklet), with HSE06 made to match r²SCAN on InMe3 gas instead. ", "known_errors": "Our lab check was on OH, water and small molecules on oxides, half of them on TiO₂. r²SCAN missed 14 measured shifts between two lines of one element in one sample by 0.30 eV on average, or 11% of their mean size (HSE06 by 0.31 eV and PBEsol by 0.29 eV), and by 1.1 at most, and had the right sign in 14 of the 14 of 0.2 eV or more. It missed 4 distances between lines of unlike elements by 0.34 eV on average, or 0.16% (HSE06 by 0.26 eV and PBEsol by 0.53 eV), and by 0.5 at most. That met our own marks. It had no case like this one, with such a species on this sort of substrate, so these values' errors may be larger. A transition metal's own line in a compound is less sure: r²SCAN missed 6 measured shifts of Ti, Cr, Fe and Co between gases by 0.45 eV on average, or 18% (HSE06 by 0.30 eV). The scale of Ti, Zn, Ga and In is set in a metallic crystal, and carries over to other materials less well. On such scales r²SCAN's binding energies of gases were off from measurements by -0.1 to +0.1 eV for Sn, -1.2 to -0.3 eV for Ti, -1.1 to -0.3 eV for Cr, +0.3 to +0.4 eV for Fe and +0.2 to +0.9 eV for Co (at most 0.3%), and no other element was tested. A distance between such a line and another element's has that error too, and shifts between like compounds should be surer. On the molecules by which we chose the PAW files, r²SCAN's shifts differed on average from those of all-electron PySCF, whose whole core relaxes, by 0.09 eV for Ti (3%; 3 molecules; 0.10 eV in the final-state part alone), 0.04 eV for N (1%; 8 molecules; 0.02 eV in the final-state part alone), 0.05 eV for C (1%; 10 molecules; 0.03 eV in the final-state part alone), 0.14 eV for Zn (6%; 3 molecules; 0.29 eV in the final-state part alone), 0.03 eV for O (2%; 8 molecules; 0.05 eV in the final-state part alone), 0.04 eV for Ga (2%; 4 molecules; 0.29 eV in the final-state part alone) and 0.04 eV for In (2%; 3 molecules; 0.08 eV in the final-state part alone). In tests on a few insulators and semiconductors, a line moved by 0.03 eV on average and 0.16 at most with the holes twice as far apart, at the same coverage (21 holes, in PBEsol); by 0.03 eV on average and 0.10 at most with a thicker slab (9 holes, in PBEsol); by 0.01 eV on average and 0.08 at most with a finer k-mesh (15 holes, in PBEsol); by 0.03 eV on average and 0.13 at most with a cutoff of 600 eV and exact projectors (9 holes, in r²SCAN). Between our thin slabs of one compound, the distance of the substrate's own lines from each other varies by up to about 0.4 eV (0.7 in SrTiO₃). No shift of a surface species from a free molecule was checked against measurements, and such a one also has the error of the face's vacuum level. The lines are for this coverage, and include the field of the species in the other cells. In three PBEsol tests outside metals, a quarter of the coverage moved a line by 0.14 to 0.37 eV, or 14 to 27% of the species' change to the vacuum level. A line also depends on its structure: bonds 0.02 Å shorter moved one molecule's Hf 4f by 0.22 eV.", "substrate": {"about": "Its own lines are of a hole on one atom near the clean slab's middle, which is only 5 Å under its outermost atoms, moved by their initial-state shifts to the mean of that element's atoms there.", "binding_energy_eV": {"In 3d5/2": {"r²SCAN": 450.38, "HSE06": 450.5, "PBEsol": 450.19}, "Ga 2p3/2": {"r²SCAN": 1123.01, "HSE06": 1123.15, "PBEsol": 1122.76}, "Zn 2p3/2": {"r²SCAN": 1027.16, "HSE06": 1027.3, "PBEsol": 1027.0}, "O 1s": {"r²SCAN": 536.04, "HSE06": 536.05, "PBEsol": 536.09}}, "standard_deviation_of_those_atoms'_levels_in_r²SCAN_eV": {"In": 0.25, "Ga": 0.2, "Zn": 0.23, "O": 0.27}, "electronic_permittivity_in_the_slab's_middle_in_r²SCAN": 4.1, "change_of_the_vacuum_level_from_the_clean_face's_in_r²SCAN_eV": -1.48}, "lines": [{"line": "Ti 2p3/2", "atom": "Ti1", "which_is": "Ti in Ti(NMe2)4, bonded to 4 N, and to O of the surface", "atoms_like_it_with_itself": 1, "bond_lengths_ang": {"N": [1.89, 1.93, 2.11, 2.2], "surface O": [2.0]}, "height_over_the_clean_face's_outermost_heavy_atom_ang": 1.0, "binding_energy_eV": {"r²SCAN": 462.1, "HSE06": 462.17, "PBEsol": 461.73}, "shifts": [{"from": "free Ti(NMe2)4's Ti bonded to 4 N", "eV": {"r²SCAN": 1.53, "HSE06": 1.6, "PBEsol": 1.43}, "initial-state_part_in_r²SCAN_eV": 2.59, "final-state_part_in_r²SCAN_eV": -1.06}], "in_r²SCAN": {"bader_charge_without_and_with_the_hole_e": [2.08, 1.8], "species'_gain_of_bader_electrons_with_the_hole": 0.29, "correction_for_the_hole's_images_already_included_eV": 3.1}}, {"line": "N 1s", "atom": "N2", "which_is": "N in Ti(NMe2)4, bonded to 2 C and Ti, and to Ga of the surface", "atoms_like_it_with_itself": 1, "bond_lengths_ang": {"C": [1.46, 1.47], "Ti": [2.2], "surface Ga": [1.97]}, "height_over_the_clean_face's_outermost_heavy_atom_ang": -0.2, "binding_energy_eV": {"r²SCAN": 404.04, "HSE06": 404.17, "PBEsol": 404.14}, "shifts": [{"from": "free Ti(NMe2)4's N bonded to 2 C and Ti", "eV": {"r²SCAN": 1.21, "HSE06": 1.28, "PBEsol": 1.14}, "initial-state_part_in_r²SCAN_eV": 2.28, "final-state_part_in_r²SCAN_eV": -1.07}], "in_r²SCAN": {"bader_charge_without_and_with_the_hole_e": [-1.25, -1.21], "species'_gain_of_bader_electrons_with_the_hole": 0.24, "correction_for_the_hole's_images_already_included_eV": 2.94}}, {"line": "C 1s", "atom": "C3", "which_is": "C in Ti(NMe2)4, bonded to 3 H and N", "atoms_like_it_with_itself": 8, "bond_lengths_ang": {"H": [1.09, 1.1, 1.1], "N": [1.47]}, "height_over_the_clean_face's_outermost_heavy_atom_ang": 0.4, "binding_energy_eV": {"r²SCAN": 291.17, "HSE06": 291.24, "PBEsol": 291.05}, "shifts": [{"from": "free Ti(NMe2)4's C bonded to 3 H and N (the mean of 8 such atoms, at 290.83 eV in r²SCAN, which lie from 290.77 to 290.88)", "eV": {"r²SCAN": 0.34, "HSE06": 0.39, "PBEsol": 0.25}, "initial-state_part_in_r²SCAN_eV": 1.42, "final-state_part_in_r²SCAN_eV": -1.08}], "in_r²SCAN": {"bader_charge_without_and_with_the_hole_e": [0.29, -0.8], "species'_gain_of_bader_electrons_with_the_hole": 0.14, "range_of_the_like_atoms'_initial-state_shifts_from_this_one_eV": [-0.15, 0.34], "correction_for_the_hole's_images_already_included_eV": 2.98}}, {"line": "N 1s", "atom": "N4", "which_is": "N in Ti(NMe2)4, bonded to 2 C and Ti, and to Zn of the surface", "atoms_like_it_with_itself": 1, "bond_lengths_ang": {"C": [1.47, 1.48], "Ti": [2.11], "surface Zn": [2.03]}, "height_over_the_clean_face's_outermost_heavy_atom_ang": 0.5, "binding_energy_eV": {"r²SCAN": 404.26, "HSE06": 404.37, "PBEsol": 404.35}, "shifts": [{"from": "free Ti(NMe2)4's N bonded to 2 C and Ti", "eV": {"r²SCAN": 1.43, "HSE06": 1.48, "PBEsol": 1.35}, "initial-state_part_in_r²SCAN_eV": 2.48, "final-state_part_in_r²SCAN_eV": -1.05}], "in_r²SCAN": {"bader_charge_without_and_with_the_hole_e": [-1.24, -1.2], "species'_gain_of_bader_electrons_with_the_hole": 0.23, "correction_for_the_hole's_images_already_included_eV": 3.0}}, {"line": "N 1s", "atom": "N5", "which_is": "N in Ti(NMe2)4, bonded to 2 C and Ti", "atoms_like_it_with_itself": 2, "bond_lengths_ang": {"C": [1.45, 1.45], "Ti": [1.93]}, "height_over_the_clean_face's_outermost_heavy_atom_ang": 1.8, "binding_energy_eV": {"r²SCAN": 403.45, "HSE06": 403.51, "PBEsol": 403.59}, "shifts": [{"from": "free Ti(NMe2)4's N bonded to 2 C and Ti", "eV": {"r²SCAN": 0.61, "HSE06": 0.62, "PBEsol": 0.59}, "initial-state_part_in_r²SCAN_eV": 1.65, "final-state_part_in_r²SCAN_eV": -1.04}], "in_r²SCAN": {"bader_charge_without_and_with_the_hole_e": [-1.24, -1.18], "species'_gain_of_bader_electrons_with_the_hole": 0.2, "range_of_the_like_atoms'_initial-state_shifts_from_this_one_eV": [0.0, 0.33], "correction_for_the_hole's_images_already_included_eV": 3.13}}, {"line": "Zn 2p3/2", "atom": "Zn6", "which_is": "surface Zn bonded to 3 O, and to N of the species", "atoms_like_it_with_itself": 1, "bond_lengths_ang": {"O": [1.95, 1.95, 2.07], "species N": [2.03]}, "height_over_the_clean_face's_outermost_heavy_atom_ang": -1.5, "binding_energy_eV": {"r²SCAN": 1027.06, "HSE06": 1027.19, "PBEsol": 1026.92}, "shifts": [{"from": "the substrate's own line", "eV": {"r²SCAN": -0.1, "HSE06": -0.11, "PBEsol": -0.08}, "initial-state_part_in_r²SCAN_eV": 0.05, "final-state_part_in_r²SCAN_eV": -0.15}], "in_r²SCAN": {"bader_charge_without_and_with_the_hole_e": [1.26, 1.83], "correction_for_the_hole's_images_already_included_eV": 2.82}}, {"line": "O 1s", "atom": "O7", "which_is": "surface O bonded to 2 Ga, and to Ti of the species", "atoms_like_it_with_itself": 1, "bond_lengths_ang": {"Ga": [1.84, 2.09], "species Ti": [2.0]}, "height_over_the_clean_face's_outermost_heavy_atom_ang": -0.2, "binding_energy_eV": {"r²SCAN": 535.92, "HSE06": 535.94, "PBEsol": 536.0}, "shifts": [{"from": "the substrate's own line", "eV": {"r²SCAN": -0.12, "HSE06": -0.1, "PBEsol": -0.09}, "initial-state_part_in_r²SCAN_eV": -0.09, "final-state_part_in_r²SCAN_eV": -0.03}], "in_r²SCAN": {"bader_charge_without_and_with_the_hole_e": [-1.27, -0.79], "correction_for_the_hole's_images_already_included_eV": 2.92}}, {"line": "Ga 2p3/2", "atom": "Ga8", "which_is": "surface Ga bonded to 4 O, and to N of the species", "atoms_like_it_with_itself": 1, "bond_lengths_ang": {"O": [1.86, 1.88, 1.97, 2.09], "species N": [1.97]}, "height_over_the_clean_face's_outermost_heavy_atom_ang": -1.8, "binding_energy_eV": {"r²SCAN": 1122.76, "HSE06": 1122.9, "PBEsol": 1122.5}, "shifts": [{"from": "the substrate's own line", "eV": {"r²SCAN": -0.26, "HSE06": -0.25, "PBEsol": -0.25}, "initial-state_part_in_r²SCAN_eV": -0.28, "final-state_part_in_r²SCAN_eV": 0.02}], "in_r²SCAN": {"bader_charge_without_and_with_the_hole_e": [1.84, 2.19], "correction_for_the_hole's_images_already_included_eV": 2.82}}], "agreement_of_the_functionals": {"shifts_whose_sign_they_agree_on": 6, "shifts_whose_sign_they_disagree_on": 0, "other_shifts_within_0.1_eV_of_zero_in_one_or_more": 2, "their_mean_span": "0.08 eV, or 12% of the shifts' mean size"}, "clean_face's_top_atoms'_binding_energies_in_r²SCAN_eV": ["Ga bonded to 4 O, 2.5 Å deep: 1122.68", "Ga bonded to 4 O, 1.2 Å deep: 1123.17", "Zn bonded to 3 O, 3.0 Å deep: 1027.48", "Zn bonded to 3 O, 1.9 Å deep: 1028.13", "O bonded to Ga and In, 0.0 Å deep: 535.19", "O bonded to 2 Ga and Zn, 3.1 Å deep: 536.43", "O bonded to Zn and 2 Ga, 0.9 Å deep: 537.14", "O bonded to Ga, Zn and In, 2.0 Å deep: 536.06", "O bonded to Ga, Zn and In, 2.1 Å deep: 536.50", "O bonded to 3 Ga, 2.8 Å deep: 535.98", "O bonded to 3 Ga, 1.5 Å deep: 537.15", "O bonded to 2 Ga, 0.4 Å deep: 535.70"], "structure": {"about": "In Å, with z along the outward normal. The atoms with lines are numbered, and the rest of the species and the slab's nearest atoms follow.", "cell_ang": [[10.829, 0.0, 0.0], [0.318, 10.751, 0.0], [0.0, 0.0, 27.0]], "atoms": ["Ti1 0.00 0.00 0.00", "N2 -1.83 -0.16 -1.21", "C3 -2.63 -1.21 -0.57", "N4 1.89 0.79 -0.53", "N5 -0.67 1.65 0.76", "Zn6 1.73 1.14 -2.52", "O7 0.26 -1.58 -1.20", "Ga8 -0.78 -0.71 -2.79", "C -2.67 1.02 -1.42", "H -2.89 -0.92 0.46", "H -3.57 -1.37 -1.12", "H -2.08 -2.15 -0.54", "H -3.51 0.79 -2.08", "H -2.10 1.83 -1.87", "H -3.09 1.38 -0.47", "C -1.41 1.78 2.00", "C -0.70 2.90 0.03", "H -2.44 2.11 1.81", "H -1.45 0.83 2.53", "H -0.94 2.53 2.66", "H -0.26 2.79 -0.96", "H -0.13 3.68 0.57", "H -1.72 3.28 -0.11", "C -0.05 -2.42 1.75", "N 0.20 -1.01 1.59", "C 0.88 -0.44 2.74", "H -0.70 -2.61 2.62", "H 0.89 -2.97 1.92", "H -0.53 -2.84 0.87", "H 1.09 0.62 2.58", "H 0.27 -0.53 3.65", "H 1.83 -0.96 2.93", "C 2.36 2.06 0.06", "C 2.90 -0.22 -0.19", "H 1.78 2.91 -0.28", "H 2.34 2.02 1.15", "H 3.39 2.26 -0.25", "H 2.58 -1.22 -0.48", "H 3.87 0.01 -0.66", "H 3.09 -0.23 0.89", "Ga 1.05 -2.85 -2.27", "O -0.05 0.91 -3.30", "O -1.94 -1.30 -4.15", "O 2.03 3.01 -2.96", "O 0.48 -1.93 -3.70", "O 3.01 -0.16 -3.51", "O 5.70 -0.98 -2.70", "O 2.88 -2.94 -1.96", "Zn 4.01 -1.68 -2.64", "Zn -5.85 0.67 -3.38", "O -3.43 4.33 -1.91", "O -0.83 3.94 -3.40", "O -6.82 4.87 -0.97", "Zn -3.81 -1.20 -4.07", "Ga -0.63 -2.19 -5.22", "O -3.00 2.72 -4.48", "Ga -2.66 4.31 -3.52", "Ga 0.91 4.44 -3.31", "In -0.91 2.23 -4.71", "Ga 2.48 -0.42 -5.28", "O -4.83 0.54 -5.08", "O -6.00 2.51 -3.33", "In 3.27 3.07 -4.71", "In -5.39 4.08 -2.14"]}, "run_times": ["the ground state of a slab in VASP, in PBEsol and then r²SCAN and then HSE06, with its answer to a field (130 atoms): 2,066 s on 16 vCPUs (AMD EPYC).", "a core hole of a slab in VASP, in PBEsol and then r²SCAN and then HSE06, 8 runs (130 atoms): 1,137 to 3,356 s each on 16 vCPUs (AMD EPYC, Intel Xeon)."]}